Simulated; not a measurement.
{"formula": "Bi2Ga4O9", "space_group": "Pbam", "property": "Seebeck coefficient against doping and temperature", "of": {"carriers": "electrons"}, "method": {"name": "Boltzmann equation at a constant relaxation time, on r²SCAN's bands with spin–orbit coupling", "program": "The DFT code and BoltzTraP2 26.3.1", "known_error": "In our only tests with gaps over 1 eV in r²SCAN, on three oxides and TiCoSb, whose gaps reach 2.2 eV, it fell short of all 14 measured coefficients, typically by a third. Our checks add no k-points between the lines that a note describes, so a value can occasionally be off by several times what they show, above all where many bands cross near an edge, as in a supercell."}, "notes": ["Each mass is that of one parabolic band with as many electrons and the same conductivity or Seebeck coefficient.", "The values without an axis are for grains of all orientations side by side.", "While one sign of carrier conducts, the coefficient depends on how the relaxation time changes with energy, and not on its length. The second set of values has scattering in proportion to the density of states, which in doped crystals missed measurements by more, nearly always falling short, and sometimes had the wrong sign.", "The highest power factor is sought among the dopings of 10¹⁷ to 10²¹ per cm³ that give the coefficient the carriers' own sign, and leave the Fermi level within 0.5 eV of the gap.", "Doping only moves the Fermi level in the static crystal's bands, which is crude at 10²¹ per cm³. Phonon drag and polarons are left out, and whether the crystal can be so doped or so heated isn't calculated.", "The remaining notes are on the crystal's structure and ground state.", "With spin–orbit coupling a gap in r²SCAN is usually too narrow, so it needn't be nearer the real one than the gap without."], "caution": "The crystal's structure or ground state is in some doubt; see the notes after the results.", "structure": {"cell": {"a": 7.965, "b": 8.311, "c": 5.906}, "sites": [["Bi", "4g", 0.1748, 0.3297, 0], ["Ga", "4e", 0, 0, 0.2582], ["Ga", "4h", 0.1493, 0.6632, 0.5], ["O", "2d", 0, 0.5, 0.5], ["O", "4g", 0.1473, 0.0685, 0], ["O", "4h", 0.1321, 0.0926, 0.5], ["O", "8i", 0.1301, 0.7929, 0.2433]], "relaxed_in": "r²SCAN", "starting_structure": "a measured one from the Crystallography Open Database"}, "values": {"net_doping_per_cm3": [1e+18, 1e+19, 1e+20, 1e+21], "seebeck_coefficient_microvolt_per_K": {"300 K": [-464, -269, -105, -31], "600 K": [-564, -367, -185, -63], "900 K": [-628, -430, -241, -91]}, "seebeck_coefficient_with_scattering_by_density_of_states_microvolt_per_K": {"300 K": [-414, -222, -63, -3], "600 K": [-498, -301, -117, -11], "900 K": [-551, -353, -163, -25]}, "seebeck_coefficient_by_axis_microvolt_per_K": {"a": {"300 K": [-465, -271, -107, -44], "600 K": [-570, -373, -192, -79], "900 K": [-640, -442, -254, -106]}, "b": {"300 K": [-465, -271, -109, -35], "600 K": [-576, -379, -200, -68], "900 K": [-642, -445, -255, -91]}, "c": {"300 K": [-461, -267, -101, 3], "600 K": [-550, -353, -166, -17], "900 K": [-600, -402, -209, -46]}}, "conductivity_over_relaxation_time_1e18_per_ohm_m_s": {"300 K": [0.038, 0.37, 3.5, 23], "600 K": [0.034, 0.34, 3.2, 21], "900 K": [0.029, 0.29, 2.8, 20]}, "conductivity_over_relaxation_time_by_axis_1e18_per_ohm_m_s": {"a": {"300 K": [0.053, 0.53, 5.1, 38], "600 K": [0.049, 0.49, 4.7, 37], "900 K": [0.044, 0.44, 4.3, 34]}, "b": {"300 K": [0.018, 0.18, 1.7, 15], "600 K": [0.017, 0.17, 1.6, 14], "900 K": [0.016, 0.15, 1.5, 12]}, "c": {"300 K": [0.041, 0.41, 3.8, 15], "600 K": [0.035, 0.35, 3.2, 14], "900 K": [0.028, 0.27, 2.5, 12]}}, "fermi_level_above_the_conduction_band_bottom_eV": {"300 K": [-0.07, -0.01, 0.09, 0.31], "600 K": [-0.21, -0.09, 0.06, 0.3], "900 K": [-0.37, -0.19, 0.0, 0.28]}, "conductivity_mass_in_electron_masses": {"300 K": [0.75, 0.76, 0.8, 1.2], "600 K": [0.83, 0.84, 0.88, 1.3], "900 K": [0.97, 0.97, 1.0, 1.4]}, "seebeck_mass_in_electron_masses": {"300 K": [0.79, 0.8, 0.82, 1.1], "600 K": [0.86, 0.87, 0.91, 1.1], "900 K": [0.94, 0.94, 0.97, 1.1]}, "highest_power_factor_over_relaxation_time_1e10_W_per_m_K2_s": {"300 K": 4.0, "600 K": 12, "900 K": 20}, "doping_at_that_power_factor_per_cm3": {"300 K": 7e+19, "600 K": 3e+20, "900 K": 4e+20}, "seebeck_coefficient_at_that_power_factor_microvolt_per_K": {"300 K": -130, "600 K": -124, "900 K": -151}, "gap_of_these_bands_eV": 3.27}, "ground_state": {"method": "r²SCAN", "program": "dft", "energy_above_hull_meV_per_atom": 0, "magnetic_order": "none"}, "notes_on_the_results": {"notes": ["The bands have a gap of 3.27 eV, against a gap of 3.43 eV without spin–orbit coupling.", "Within 0.3 eV of their bottom, the conduction bands have minima at the zone-boundary point k = (0, 0, 0.5) (one valley) and at Γ (one valley, 0.18 eV higher). Here k is in the reciprocal axes of the conventional cell. Valleys with a barrier of under 15 meV between them count as one. Where two bands cross, the interpolation can make the crossing look like a valley.", "The sums count the calculated bands' states within 1.2 eV of the band edges, with BoltzTraP2's limit on the Fermi function's argument (fd._FD_XMAX) set to 60. For the second set, our script finds the mean squared velocity at each energy in bins of 0.005 meV, on up to eight randomly shifted k-meshes.", "BoltzTraP2 interpolated the bands from 401 k-points that symmetry leaves distinct, and misses further points near the edges by about 1 meV. The crystal's lattice planes lie up to 8.3 Å apart, so each k-point near a band edge was put on a line of 12 across the zone, at right angles to those planes. As a check, the sums were repeated with lines of half as many, and with a Fourier series that is smoother from one line to the next, each time with other random shifts. That changes the given tables of Seebeck coefficients and conductivities by 3% or less, with a coefficient's size taken as at least 86 μV/K and at most 500.", "The remaining notes are on the crystal's structure and ground state.", "The ground state's band edges weren't searched for again with spin–orbit coupling, so its gap with that may be too wide.", "Without spin–orbit coupling, a wide gap in r²SCAN of an oxide of Bi is typically within about 10% of the measured edge of absorption."]}, "run_times": {"this_property": ["r²SCAN+SOC single point with band energies, 5 runs (30 atoms, 24 k-points): from 46 s (bands at 30 k-points) to 4.9 min (bands at 129 k-points) on 16 vCPUs, summing to 13 min.", "BoltzTraP2, band interpolation and Boltzmann transport, 3 runs (30 atoms, 23 bands): from 20 s (242 irreducible k-points) to 23 s (401 irreducible k-points) on 4 vCPUs (AMD EPYC), summing to 64 s.", "BoltzTraP2, band interpolation and search for valleys (30 atoms, 23 bands, 150 irreducible k-points): 3 s on 4 vCPUs (Intel Xeon).", "Together these used 3.6 vCPU-hours."]}}